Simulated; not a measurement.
{"formula": "DyNiBi", "space_group": "F-43m", "property": "surface energy and band edges", "of": {"face": "(1 1 0)", "termination": "DyNiBi, with DyNiBi at 2.27 Å beneath it as cut"}, "method": {"name": "r²SCAN on a slab, with HSE06 for the band edges that are marked so", "program": "our DFT code", "known_error": "In our tests on ten faces, ionisation energies were on average 0.4 eV off in HSE06 and 0.8 in r²SCAN, and up to 1.1 and 1.7 too low (MgO), and seven faces' affinities 0.3 and 0.4 eV off on average, and up to 0.9 and 1.2; the surface energy is untested."}, "notes": ["The slab has no spin, so any moment that Ni would take up at the face is left out.", "The band edges are the crystal's own, and leave out the face's states in the gap.", "The cut breaks 13.7 Dy–Bi (3.21 Å), 6.8 Dy–Ni (2.78 Å) and 6.8 Ni–Bi (2.78 Å) bonds per nm², for the two new faces together.", "The band edges leave out the 4f levels of Dy, which may really lie in the gap and set the ionisation energy or the affinity.", "The slab is bare and stoichiometric. A learned potential (PET-OMat) chose its cut and starting positions, from which r²SCAN relaxed it, with its middle held. A reconstruction may have been missed.", "The remaining notes are on the crystal's structure and ground state.", "Dy is calculated as trivalent, with its 4f electrons held in the core, so their moment and levels are left out. Its PAW file is pslibrary's, regenerated with an added f projector that was set by agreement with VASP.", "Without spin–orbit coupling, the gap in r²SCAN of a compound of Pb, Bi or Po can be far wider than the real one, as it is in PbTe and Bi₂Te₃.", "The ground state's values with spin–orbit coupling are our DFT code's without it, plus the changes that VASP finds in r²SCAN, since our DFT code can't add it with our PAW files that hold 4f electrons in the core."], "caution": "Some of these results are doubtful; see the notes after them.", "values": {"surface_energy_J_per_m2": 1.24, "ionisation_energy_eV": 3.65, "electron_affinity_eV": 3.33, "ionisation_energy_hse06_eV": 3.6, "electron_affinity_hse06_eV": 3.29, "gap_at_face_eV": 0.21, "empty_surface_states_below_conduction_bottom_eV": 0.1, "tensile_surface_stress_averaged_over_directions_N_per_m": 1.1, "outer_atoms_move_out_from_slab_middle_A": {"Dy": -0.09, "Ni": -0.22, "Bi": 0.18}}, "structure": {"cell": {"a": 6.428}, "sites": [["Dy", "4a", 0, 0, 0], ["Ni", "4c", 0.25, 0.25, 0.25], ["Bi", "4b", 0.5, 0.5, 0.5]], "relaxed_in": "r²SCAN", "starting_structure": "a calculated one from the Materials Project", "slab": {"atoms": 30, "thickness_A": 22.7, "surface_cell": {"a": 4.54, "b": 6.43, "gamma": 90.0}}}, "ground_state": {"method": "r²SCAN", "program": "our DFT code", "energy_above_hull_meV_per_atom": 0, "magnetic_order_without_4f_moments": "none"}, "notes_on_the_results": {"notes": ["HSE06 was run on a mesh that is coarse for a slab with no gap, so its band edges are less sure.", "The values leave out spin–orbit coupling, which takes the crystal's gap from 0.32 to 0.26 eV, and can move both band edges.", "The remaining notes are on the crystal's structure and ground state.", "The ground state's band edges weren't searched for again with spin–orbit coupling, so its gap with that may be too wide."]}, "run_times": {"this_property": ["The learned potential PET-OMat, first guess at the structure, which DFT may not use (3 atoms): 9 s on 4 vCPUs (AMD EPYC).", "The learned potential PET-OMat, screening and relaxations of candidate slabs, 3 runs (at most 128 atoms): from 16 s (1 face) to 85 s (8 faces) on 16 vCPUs, summing to 2.0 min.", "Our DFT code, r²SCAN relaxation in a fixed cell, 11 runs (cell with vacuum): from 14 s (15 atoms, 25 k-points, 5 steps) to 54 s (30 atoms, 36 k-points, 2 steps) on 16 vCPUs (AMD EPYC), summing to 5.6 min.", "Our DFT code, r²SCAN relaxation in a fixed cell (12 atoms, 25 k-points, cell with vacuum, 4 steps): 26 s on 4 vCPUs (AMD EPYC).", "Our DFT code, r²SCAN single point, 9 runs (cell with vacuum): from 26 s (18 atoms, 144 k-points) to 88 s (42 atoms, 81 k-points) on 16 vCPUs (AMD EPYC), summing to 7.5 min.", "Our DFT code, r²SCAN single point, 13 runs: from 15 s (3 atoms, 539 k-points) to 96 s (3 atoms, 3,132 k-points) on 4 vCPUs (AMD EPYC), summing to 10 min.", "Our DFT code, r²SCAN single point with band energies, 3 runs (cell with vacuum): from 59 s (21 atoms, 144 k-points, bands at 28 k-points) to 2.0 min (42 atoms, 81 k-points, bands at 16 k-points) on 16 vCPUs (AMD EPYC), summing to 4.4 min.", "Our DFT code, r²SCAN single point with band energies, 2 runs (3 atoms, bands at 1 k-point): 6 s (6×6×6 k-mesh) and 6 s (7×7×7 k-mesh) on 4 vCPUs (AMD EPYC).", "Our DFT code, HSE06 single point, 5 runs: from 10 s (3 atoms, 6×6×6 k-mesh) to 64 min (30 atoms, 16 k-points, cell with vacuum) on 16 vCPUs (AMD EPYC), summing to 88 min.", "Together these used 29 vCPU-hours.", "These runs were for 4 cuts of its faces together."]}}